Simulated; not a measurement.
{"formula": "Zn3Ga3Sn", "space_group": "P6_3/mmc", "property": "Bader charges", "method": {"name": "r²SCAN, with Bader's analysis of the density", "program": "our DFT code", "known_error": "In our tests on over 100 crystals, our DFT code's and VASP's mean charges of an element differed by 0.01 e in the median, and by about 0.3 e at most, in perchlorates, where our DFT code's match a calculation with all the electrons."}, "notes": ["A Bader charge is not an oxidation state: in a salt it's usually smaller, and in an alloy it also counts how the atoms share the space.", "Our own script averages the atoms' charges, and gives any maximum of the density on a bond between two like atoms of a non-metal or metalloid to those atoms.", "Electrons between the atoms, as in an electride, count as an atom's unless the density has a maximum there.", "The values leave out spin–orbit coupling.", "The remaining notes are on the crystal's structure and ground state.", "r²SCAN puts grey tin, the reference for Sn, about 0.1 eV per atom too far below white tin, the metal (against the real difference in Mehl et al., arXiv:2010.07168). So a metal's formation energy can be about 0.1 eV too high for each Sn atom, as our fit to measured intermetallics also finds, with a wide scatter. That changes its energy above the hull only where elemental Sn is a competing phase."], "values": {"mean_charges_e": {"Zn": 0.01, "Ga": -0.04, "Sn": 0.1}, "mean_basin_volumes_Å3": {"Zn": 16.1, "Ga": 18.8, "Sn": 24.6}}, "structure": {"cell": {"a": 7.844, "c": 4.848}, "sites": [["Zn", "6h", 0.5452, 0.0904, 0.25], ["Ga", "6h", 0.8865, 0.773, 0.25], ["Sn", "2c", "1/3", "2/3", 0.25]], "relaxed_in": "r²SCAN", "starting_structure": "a calculated one from the Alexandria database"}, "ground_state": {"method": "r²SCAN", "program": "our DFT code", "energy_above_hull_meV_per_atom": 129, "magnetic_order": "none"}, "run_times": {"this_property": ["Our DFT code, r²SCAN single point with Bader charges (14 atoms, 490 k-points): 36 s on 4 vCPUs (AMD EPYC)."]}}